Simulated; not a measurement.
{"material": "amorphous SiO₂/largely crystalline HfO₂ with an oxide layer of 75% Ti and 25% Mo", "family": "dipole layers between amorphous silica and largely crystalline hafnia", "design": {"dopant": "Ti", "codopant": "Mo", "share": 25}, "added_cations_1e14_per_cm2": {"Mo": 1.81, "Ti": 5.44}, "method": "Learned potentials made this structure. NEP89 quenched the two films, and PET-MAD relaxed them, and then, with every mass set to 25 u, melted the middle of the stack at 5000 K, held it at 3200 K for 4.5 ps, cooled it to 1400 K in 9 ps and then to 100 K, and relaxed it. r²SCAN at 500 eV (PAW, Γ point, dipole correction) then relaxed it for up to 12 steps, towards 0.12 eV/Å. Atoms tagged 0 stayed where the potentials put them, and those tagged 2 moved as one body. The undoped stacks' and crystalline oxides' values were calculated beforehand in the DFT code, with the same PAW files. A threshold shift is the vacuum step of a blank, which is the same stack with a layer of HfO₂, less this stack's.", "check_against_measurements": "This method missed its check: for six elements, differences between mean shifts were 0.32 V off, where 0.25 was allowed and predicting no change gives 0.44. That supports a large change's direction, and not its size. The other quantities are unchecked. No measured shift was compared for Mo. Measured with Ti alone, in other stacks: about +0.25 V for 1 nm of its oxide (Maeng et al., Applied Physics Letters 96, 082905, 2010).", "limits": "There is no silicon channel, gate metal or fixed charge, and the layer was put at the interface by hand. The potentials have no explicit long-range electrostatics. PET-MAD's energies favour large dipoles more than r²SCAN's do, so it probably exaggerates differences between layers. The slab's free faces can set its gap. The melt's height is fixed by an assumed volume for each oxide, which the added thickness mostly repeats.", "note": "This is one small glass. Its step scatters from glass to glass by 0.6 to 1.2 V, depending on the layer, so only the mean of many is a prediction. A state's shares are as the DFT code divides it among the atoms, and another division would give other shares.", "zero_of_the_shifts": "The blank only adds HfO₂ to HfO₂, which should shift nothing, yet its vacuum step lies 0.26 ± 0.05 V from that of the stack with no layer, for an unknown cause. So the zero of these shifts is unsure by about that much, and those from the blank were mostly more negative than the measured ones. This layer's mean shift is negative from the blank and positive from the stack with no layer, so the calculation doesn't show which way it moves a threshold.", "threshold_shift_of_all_cells_V": {"mean": -0.128, "standard_error": 0.061, "cells": 125, "mean_from_the_stack_with_no_layer": 0.131}, "r2SCAN": {"vacuum_step_hafnia_less_silica_eV": -1.537, "slab_gap_eV": 3.022, "highest_filled_state_shares": {"Si": 0.03, "O": 0.95, "Hf": 0.01, "Ti": 0.0, "Mo": 0.0}, "lowest_empty_state_shares": {"Si": 0.01, "O": 0.3, "Hf": 0.02, "Ti": 0.38, "Mo": 0.3}, "threshold_shift_V": 0.141, "largest_force_left_eV_per_angstrom": 0.112, "dopants": {"Mo": {"effective_coordination_number": 3.82, "oxygen_bond_angstrom": 1.776, "share_of_its_oxygens_on_Si": 0.12, "share_of_its_oxygens_on_Hf": 0.38}, "Ti": {"effective_coordination_number": 4.68, "oxygen_bond_angstrom": 1.886, "share_of_its_oxygens_on_Si": 0.23, "share_of_its_oxygens_on_Hf": 0.62}}, "Si_O_Si_bridges": 42, "oxygens_on_one_Si": 12, "O_O_bonds": 0}, "structure_from_the_learned_potentials": {"cell_angstrom": [10.5, 10.5, 29.0], "elements": "Si O O Si O O O O O O O O O O Si O O O O Si O Si O Si O O O Si O O Si O Si Si O O O O O Si O O Si Si Si Si Si O O O O O O Si Si O O O Si Si Si Si O O O O O O Si Si O O O O Hf O O Hf Hf O O Hf O O O O O Hf Hf O O Hf Hf O O Hf O O O O O Hf O O O Hf Hf Hf O O Hf O O O Hf O O O O O O O O Hf O Hf Hf Hf Hf O O O O O O O O Hf Hf Hf Hf O O O O O O O O Ti O O O Ti O O Ti O Ti O O O Mo Mo Ti O O O O Ti", "tags": "10011111001101001000000010101101100110010001010000011001001111001111100122122122222111111222112121112121222112121222112211221121211122121222111111111111111111111111111111", "positions_angstrom": [[5.336, 5.185, 9.709], [6.033, 1.217, 6.119], [3.886, 8.082, 8.435], [4.444, 3.599, 12.024], [0.645, 2.39, 11.17], [2.49, 6.042, 11.959], [9.517, 0.591, 10.006], [6.837, 4.727, 10.161], [4.447, 2.524, 7.845], [1.002, 2.716, 5.082], [2.896, 2.961, 12.233], [7.206, 1.932, 10.526], [8.086, 0.843, 7.805], [1.909, 7.474, 9.716], [3.244, 1.565, 8.375], [6.092, 9.52, 7.651], [5.908, 3.623, 15.764], [9.304, 9.105, 7.854], [6.905, 5.936, 5.847], [1.547, 9.244, 5.686], [5.449, 5.414, 8.098], [9.769, 4.477, 8.315], [0.288, 3.91, 7.214], [2.596, 6.413, 5.809], [4.733, 10.165, 12.944], [10.462, 9.365, 5.407], [7.569, 9.801, 9.886], [6.982, 0.121, 6.821], [5.483, 2.633, 12.817], [4.549, 3.944, 10.473], [2.14, 1.703, 5.697], [0.496, 4.605, 12.46], [2.824, 7.438, 15.744], [4.805, 9.402, 8.622], [7.857, 9.764, 5.753], [8.656, 3.36, 8.803], [4.512, 6.448, 10.318], [8.753, 5.523, 7.624], [1.642, 5.239, 5.211], [2.162, 1.886, 11.191], [5.622, 3.816, 5.946], [9.032, 7.354, 5.79], [8.516, 5.862, 6.06], [8.042, 0.558, 10.862], [4.952, 2.414, 6.295], [0.926, 9.7, 15.34], [9.152, 8.893, 6.218], [4.192, 6.049, 5.789], [2.104, 0.169, 5.145], [2.278, 7.878, 5.104], [9.487, 4.816, 5.199], [2.766, 2.166, 9.743], [3.304, 8.403, 11.677], [5.515, 5.344, 6.462], [2.284, 7.912, 8.186], [4.934, 9.767, 10.236], [2.138, 6.531, 7.364], [2.01, 1.713, 7.333], [8.748, 10.262, 8.826], [3.054, 7.051, 10.867], [10.437, 3.892, 11.165], [7.82, 3.416, 10.191], [3.814, 0.082, 8.213], [1.738, 9.137, 7.289], [0.104, 4.712, 9.719], [9.43, 6.171, 16.422], [7.194, 10.256, 17.16], [2.673, 0.396, 11.514], [3.968, 9.847, 11.564], [0.465, 4.179, 5.624], [3.65, 2.209, 5.347], [1.375, 8.185, 15.741], [7.321, 10.105, 23.852], [2.073, 3.094, 23.869], [7.489, 8.337, 19.796], [2.073, 10.098, 23.857], [4.516, 6.591, 23.918], [2.273, 8.226, 19.799], [5.945, 3.094, 22.378], [9.76, 3.098, 23.915], [7.32, 3.101, 23.845], [0.7, 10.099, 22.385], [9.762, 6.601, 23.909], [8.422, 4.931, 14.111], [8.732, 6.68, 19.936], [1.11, 9.998, 20.314], [3.896, 1.467, 18.203], [4.936, 3.18, 18.677], [7.706, 4.844, 19.835], [2.073, 6.601, 23.868], [4.516, 3.089, 23.913], [0.702, 3.1, 22.394], [2.312, 4.939, 19.726], [8.713, 2.984, 20.121], [10.086, 4.849, 22.1], [5.199, 10.355, 18.113], [2.109, 8.346, 21.905], [0.796, 8.348, 18.436], [8.757, 10.042, 19.913], [6.407, 1.784, 18.096], [7.357, 8.348, 21.9], [2.16, 4.85, 13.478], [10.084, 8.35, 22.094], [0.952, 6.524, 20.265], [2.112, 4.851, 21.912], [8.615, 8.349, 23.482], [3.365, 1.341, 23.49], [7.609, 1.311, 19.835], [6.258, 4.778, 18.403], [7.359, 4.856, 21.896], [2.563, 1.155, 19.792], [4.516, 10.091, 23.916], [6.242, 6.591, 20.21], [9.762, 10.099, 23.908], [8.612, 1.349, 23.479], [7.356, 1.35, 21.894], [4.767, 1.338, 15.006], [6.317, 6.806, 16.574], [10.084, 1.352, 22.095], [4.829, 1.342, 22.094], [3.52, 9.8, 19.376], [6.192, 10.264, 20.157], [4.834, 4.845, 22.103], [3.365, 8.341, 23.491], [9.41, 4.699, 18.594], [5.087, 6.51, 18.21], [8.612, 4.849, 23.482], [10.316, 10.142, 18.549], [5.946, 10.095, 22.383], [0.843, 3.415, 20.202], [0.601, 4.33, 15.035], [8.628, 8.207, 17.93], [2.109, 1.354, 21.906], [4.833, 8.343, 22.1], [8.858, 3.675, 11.396], [7.322, 6.6, 23.861], [0.936, 1.321, 18.745], [0.703, 6.6, 22.391], [5.951, 6.595, 22.388], [3.368, 4.842, 23.496], [10.088, 6.654, 18.379], [9.028, 1.416, 18.173], [3.546, 6.587, 19.765], [3.413, 3.137, 20.039], [4.837, 9.7, 16.323], [3.522, 7.371, 17.203], [3.72, 8.129, 14.595], [6.175, 3.035, 20.304], [8.57, 3.291, 16.397], [7.216, 8.325, 16.602], [2.3, 10.477, 14.917], [3.078, 3.465, 15.173], [10.384, 9.734, 14.079], [2.027, 4.455, 16.634], [4.297, 4.664, 13.265], [5.955, 8.389, 18.43], [7.828, 1.471, 16.715], [1.379, 5.663, 17.934], [4.034, 9.927, 14.663], [8.184, 1.029, 15.025], [2.47, 5.924, 15.247], [3.638, 4.582, 17.865], [4.795, 3.026, 14.625], [9.343, 4.648, 15.477], [8.615, 10.075, 14.04], [7.78, 8.718, 14.911], [0.092, 10.3, 16.58], [8.108, 0.128, 12.385], [0.932, 3.291, 17.349], [10.22, 2.992, 18.812]]}, "structure_after_r2SCAN": {"cell_angstrom": [10.5, 10.5, 29.0], "elements": "Si O O Si O O O O O O O O O O Si O O O O Si O Si O Si O O O Si O O Si O Si Si O O O O O Si O O Si Si Si Si Si O O O O O O Si Si O O O Si Si Si Si O O O O O O Si Si O O O O Hf O O Hf Hf O O Hf O O O O O Hf Hf O O Hf Hf O O Hf O O O O O Hf O O O Hf Hf Hf O O Hf O O O Hf O O O O O O O O Hf O Hf Hf Hf Hf O O O O O O O O Hf Hf Hf Hf O O O O O O O O Ti O O O Ti O O Ti O Ti O O O Mo Mo Ti O O O O Ti", "tags": "10011111001101001000000010101101100110010001010000011001001111001111100122122122222111111222112121112121222112121222112211221121211122121222111111111111111111111111111111", "positions_angstrom": [[5.337, 5.192, 9.702], [6.033, 1.217, 6.119], [3.886, 8.082, 8.435], [4.46, 3.625, 11.974], [0.662, 2.352, 11.185], [2.429, 6.138, 11.934], [9.571, 0.641, 9.942], [6.832, 4.739, 10.188], [4.447, 2.524, 7.845], [1.002, 2.716, 5.082], [2.941, 2.96, 12.219], [7.237, 1.947, 10.537], [8.086, 0.843, 7.805], [1.921, 7.553, 9.736], [3.244, 1.565, 8.375], [6.092, 9.52, 7.651], [5.945, 4.096, 15.643], [9.304, 9.105, 7.854], [6.905, 5.936, 5.847], [1.547, 9.244, 5.686], [5.449, 5.414, 8.098], [9.769, 4.477, 8.315], [0.288, 3.91, 7.214], [2.596, 6.413, 5.809], [4.881, 10.33, 12.874], [10.462, 9.365, 5.407], [7.63, 9.827, 9.942], [6.982, 0.121, 6.821], [5.564, 2.766, 12.796], [4.535, 3.938, 10.413], [2.14, 1.703, 5.697], [0.556, 4.536, 12.473], [3.08, 7.674, 15.67], [4.805, 9.402, 8.622], [7.857, 9.764, 5.753], [8.649, 3.374, 8.811], [4.509, 6.447, 10.322], [8.753, 5.523, 7.624], [1.642, 5.239, 5.211], [2.185, 1.87, 11.208], [5.622, 3.816, 5.946], [9.032, 7.354, 5.79], [8.516, 5.862, 6.06], [8.14, 0.612, 10.856], [4.952, 2.414, 6.295], [1.28, 9.988, 15.33], [9.152, 8.893, 6.218], [4.192, 6.049, 5.789], [2.104, 0.169, 5.145], [2.278, 7.878, 5.104], [9.487, 4.816, 5.199], [2.771, 2.138, 9.753], [3.426, 8.424, 11.722], [5.515, 5.344, 6.462], [2.284, 7.912, 8.186], [4.968, 9.784, 10.22], [2.138, 6.531, 7.364], [2.01, 1.713, 7.333], [8.761, 10.27, 8.823], [3.082, 7.116, 10.866], [10.468, 3.86, 11.166], [7.829, 3.438, 10.208], [3.814, 0.082, 8.213], [1.738, 9.137, 7.289], [0.12, 4.686, 9.72], [9.6, 6.588, 16.382], [7.603, 10.64, 17.266], [2.708, 0.384, 11.54], [4.038, 9.888, 11.567], [0.465, 4.179, 5.624], [3.65, 2.209, 5.347], [1.634, 8.431, 15.669], [7.677, 10.463, 23.792], [2.429, 3.452, 23.809], [7.818, 8.695, 19.72], [2.43, 10.457, 23.797], [4.873, 6.949, 23.858], [2.59, 8.572, 19.741], [6.302, 3.452, 22.318], [10.117, 3.456, 23.855], [7.677, 3.46, 23.785], [1.057, 10.458, 22.325], [10.118, 6.959, 23.849], [8.626, 5.392, 14.048], [9.062, 7.036, 19.898], [1.465, 10.349, 20.255], [4.234, 1.787, 18.132], [5.244, 3.528, 18.603], [8.002, 5.207, 19.773], [2.429, 6.959, 23.808], [4.873, 3.447, 23.853], [1.059, 3.458, 22.334], [2.633, 5.296, 19.676], [9.041, 3.348, 20.089], [10.442, 5.207, 22.04], [5.56, 10.705, 18.049], [2.466, 8.705, 21.846], [1.08, 8.695, 18.404], [9.092, 10.422, 19.87], [6.73, 2.175, 18.01], [7.714, 8.706, 21.84], [2.205, 4.954, 13.448], [10.44, 8.708, 22.034], [1.297, 6.88, 20.217], [2.468, 5.21, 21.852], [8.972, 8.707, 23.422], [3.721, 1.7, 23.431], [7.939, 1.682, 19.76], [6.53, 5.145, 18.342], [7.715, 5.215, 21.836], [2.921, 1.49, 19.733], [4.872, 10.45, 23.856], [6.587, 6.933, 20.158], [10.118, 10.457, 23.848], [8.968, 1.707, 23.42], [7.712, 1.708, 21.834], [5.074, 1.602, 15.113], [6.592, 7.169, 16.505], [10.441, 1.71, 22.036], [5.186, 1.7, 22.034], [3.853, 10.128, 19.287], [6.512, 10.649, 20.063], [5.191, 5.203, 22.043], [3.721, 8.699, 23.431], [9.679, 5.054, 18.509], [5.383, 6.869, 18.14], [8.969, 5.207, 23.423], [10.651, 10.517, 18.522], [6.303, 10.453, 22.323], [1.168, 3.812, 20.15], [0.728, 4.748, 15.042], [8.876, 8.556, 17.894], [2.465, 1.712, 21.846], [5.189, 8.701, 22.04], [8.884, 3.682, 11.404], [7.679, 6.958, 23.802], [1.277, 1.696, 18.734], [1.06, 6.958, 22.331], [6.308, 6.953, 22.328], [3.724, 5.2, 23.436], [10.349, 7.028, 18.305], [9.394, 1.821, 18.121], [3.867, 6.938, 19.694], [3.744, 3.468, 19.986], [5.517, 9.844, 16.215], [3.792, 7.665, 17.123], [4.019, 8.392, 14.574], [6.506, 3.397, 20.23], [8.658, 3.683, 16.303], [7.396, 8.736, 16.517], [2.724, 10.706, 15.052], [3.179, 3.635, 15.14], [10.799, 10.096, 14.027], [2.275, 4.787, 16.604], [4.308, 4.763, 13.145], [6.223, 8.728, 18.427], [8.193, 1.817, 16.668], [1.645, 6.0, 17.882], [4.435, 10.157, 14.663], [8.585, 1.353, 14.99], [2.743, 6.155, 15.168], [3.876, 4.889, 17.816], [4.91, 3.263, 14.594], [9.473, 5.068, 15.45], [9.007, 10.381, 14.026], [8.143, 9.055, 14.888], [0.432, 10.61, 16.549], [8.341, 0.27, 12.392], [1.142, 3.621, 17.259], [10.53, 3.368, 18.784]]}, "run_times": ["melt and quench of 2 cells with the learned potential PET-MAD, 64 runs (170 atoms): 2,052 to 5,872 s each on 4 vCPUs (AMD EPYC, Intel Xeon).", "r²SCAN relaxation, 127 runs (170 atoms): 117 to 719 s each on 16 vCPUs (AMD EPYC, Intel Xeon).", "HSE06 single point, 4 runs (170 atoms): 478 to 1,026 s each on 16 vCPUs (AMD EPYC, Intel Xeon)."]}